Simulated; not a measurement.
{"formula": "NaCl", "space_group": "Fm-3m", "property": "an error bar on a formation energy", "method": {"name": "BEEF-vdW's ensemble, starting from the crystal as relaxed in r²SCAN", "program": "VASP 6.6.1", "settings": {"compare": "elements"}, "run_in": "BEEF-vdW", "as_run": ["Energies in BEEF-vdW, by VASP. Each spread is one standard deviation over its ensemble of functionals, with the structures and densities held.", "The crystal was relaxed again in BEEF-vdW, and its volume grew by 5.6%."], "by_quantity": ["formation energy: BEEF-vdW, with its ensemble's spread"], "in_general": "The crystal, its elements and competing phases are relaxed in BEEF-vdW, a trained functional with an ensemble of variants (Wellendorff et al., 2012). Of our 124 nonmagnetic compounds, 65% had a measured enthalpy within one spread. BEEF-vdW's formation enthalpies were 0.18 eV per atom too shallow for insulators, 0.12 for carbides, nitrides and borides, and about right for intermetallics. The spread misses errors that all variants share, as in NiO. VASP gives the energies, their parts, forces and stresses, and ASE makes the ensemble's members from the parts. Our own scripts step the structures to their minima, take differences between phases, and work out the members' spread and shares."}, "notes": ["Energies in BEEF-vdW, by VASP. Each spread is one standard deviation over its ensemble of functionals, with the structures and densities held.", "It wasn't set against any competing phase."], "structure": {"cell": {"a": 5.606}, "sites": [["Na", "4a", 0, 0, 0], ["Cl", "4b", 0.5, 0.5, 0.5]], "relaxed_in": "r²SCAN", "starting_structure": "a measured one from the Crystallography Open Database"}, "values": {"formation_energy_in_BEEF-vdW_in_eV_per_atom": -1.977, "spread_of_the_formation_energy_over_BEEF-vdW's_ensemble_in_eV_per_atom": 0.165}, "notes_on_the_results": {"notes": ["The crystal was relaxed again in BEEF-vdW, and its volume grew by 5.6%.", "Formation energy: −1.977 eV per atom, with a spread of 0.165, from bcc Na (space group Im-3m) and Cl₂ molecules."], "on_the_method": {"uncertainty_of_the_calculation": {"formation energy": "0.16 eV per atom"}}}, "run_times": {"this_calculation": ["VASP, BEEF-vdW single point, 2 runs (2 atoms): 5 s (5×5×5 k-mesh, light settings) and 7 s (432 k-points) on 16 vCPUs (AMD EPYC).", "The learned potential PET-OMat, finite-difference Hessian to precondition DFT's relaxation (2 atoms): 8 s on 4 vCPUs (AMD EPYC).", "VASP, BEEF-vdW relaxation (2 atoms, 5×5×5 k-mesh, 4 steps): 18 s on 16 vCPUs (AMD EPYC).", "VASP, BEEF-vdW single point with its error ensemble, 3 runs: from 9 s (1 atom, 15×15×15 k-mesh) to 2.6 min (2 atoms, 1 k-point) on 16 vCPUs, summing to 3.0 min.", "Together these used 56 vCPU-minutes."]}}